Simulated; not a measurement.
{"material": "amorphous Be₀.₉Si₀.₁O₁.₁ on GaN", "family": "amorphous insulators on GaN and silicon carbide", "design": {"channel": "GaN", "host": "Be", "guest": "Si", "share": 0.1, "nitrogen": 0}, "what": "one periodic stack of amorphous Be₀.₉Si₀.₁O₁.₁ and GaN(0001), with two interfaces", "formula": "Be66Ga120H18N120O89Si7", "method": "Quenched from the melt with the learned potential PET-MAD, and partly relaxed in r²SCAN with the channel's inner planes held. The barriers use this stack's line-up, HSE06 edges for the channel, and dielectric-dependent PBE0 edges for the vibrating glass. The channel is two mirrored halves, whose backs are capped with hydrogen and face each other across a gap.", "check_against_measurements": {"summary": "Barriers for holes were compared with 18 photoemission values from three groups, mostly of simple oxides on GaN. A change of insulator within one group's values was 0.63 eV off, against 1.03 eV for predicting no change, but among the metal oxides alone it was hardly better than predicting no change. Barriers for electrons failed the same check (1.6 eV off, no better than no change), and oxynitrides, the interface's own dipole and the other properties are unchecked.", "properties": {"barrier for holes": {"bar": "missed, with an error in a change of 0.63 eV, where 0.5 was allowed and predicting no change gives 1.03", "least_change_taken_as_resolved": "0.65 eV"}}, "failed": {"barrier for electrons": "an error in a change of 1.63 eV, against a bar of 0.50 and 1.60 for predicting no change"}}, "known_limit": "Against 12 measured cases on GaN and SiC, ten of this method's conduction edges were within about 0.8 eV, as often high as low. MgO's was about 3 eV too low, and that of an oxide of Al and Ti 1.5 eV too high. So a change in the barrier for electrons between insulators was no better than predicting none.", "caveats": ["By our own rule, a cell is partly crystallised if its cations' strongest Bragg peak is over half a perfect crystal's. Glassy ones have 0.15 to 0.4 of it, and some lie between.", "The hybrid's gaps of these glasses can miss those of real films by about 2 eV either way. Silica's is 9.9 eV against a measured 8.9 (Afanas'ev and Stesmans, 2000), and MgO's barriers on GaN are 2.3 eV for holes and 0.1 for electrons, against a measured 1.2 and 2.8 (Supardan and colleagues, 2019)."], "quench_ps": 15.3, "partly_crystallised": false, "strongest_bragg_peak_of_the_cations": 0.122, "barriers_ev": {"electrons": 3.108, "holes": 2.221}, "r2scan_gap_at_one_k_point_ev": 2.377, "largest_force_left_ev_angstrom": 0.092, "structure_from_learned_potential": {"lattice_angstrom": [[9.567, 5.524, 0.0], [-9.567, 5.524, 0.0], [0.0, 0.0, 45.494]], "sites_fractional": [["Ga", 0.9974, 0.4929, 0.6176], ["Ga", 0.1613, 0.8305, 0.6202], ["Ga", 0.9981, 0.9993, 0.613], ["Ga", 0.1624, 0.3301, 0.6146], ["Ga", 0.3407, 0.6566, 0.6183], ["Ga", 0.3309, 0.1652, 0.6169], ["Ga", 0.4928, 0.5075, 0.6182], ["Ga", 0.6727, 0.8309, 0.6171], ["Ga", 0.5066, 0.9977, 0.6174], ["Ga", 0.6687, 0.3371, 0.6183], ["Ga", 0.8369, 0.6602, 0.6134], ["Ga", 0.8338, 0.1681, 0.6144], ["N", 0.1712, 0.6659, 0.6068], ["N", 0.3347, 0.9948, 0.6051], ["N", 0.1658, 0.165, 0.6014], ["N", 0.328, 0.494, 0.6003], ["N", 0.502, 0.8274, 0.6041], ["N", 0.4985, 0.3378, 0.6055], ["N", 0.6674, 0.6627, 0.603], ["N", 0.83, 0.9978, 0.6016], ["N", 0.6634, 0.1676, 0.6027], ["N", 0.8329, 0.4917, 0.6004], ["N", 0.003, 0.8335, 0.6015], ["N", 0.9985, 0.3311, 0.6004], ["Ga", 0.1671, 0.6664, 0.5613], ["Ga", 0.3332, 0.9986, 0.5609], ["Ga", 0.1671, 0.1673, 0.559], ["Ga", 0.3328, 0.4994, 0.5586], ["Ga", 0.5, 0.8322, 0.5602], ["Ga", 0.5004, 0.3347, 0.5609], ["Ga", 0.6663, 0.6657, 0.5598], ["Ga", 0.8324, 0.9996, 0.5589], ["Ga", 0.6661, 0.1676, 0.5599], ["Ga", 0.8332, 0.4977, 0.5589], ["Ga", 0.0012, 0.8332, 0.5591], ["Ga", 0.0001, 0.3337, 0.5588], ["N", 0.0, 0.5, 0.5456], ["N", 0.1667, 0.8333, 0.5456], ["N", 0.0, 0.0, 0.5456], ["N", 0.1667, 0.3333, 0.5456], ["N", 0.3333, 0.6667, 0.5456], ["N", 0.3333, 0.1667, 0.5456], ["N", 0.5, 0.5, 0.5456], ["N", 0.6667, 0.8333, 0.5456], ["N", 0.5, 0.0, 0.5456], ["N", 0.6667, 0.3333, 0.5456], ["N", 0.8333, 0.6667, 0.5456], ["N", 0.8333, 0.1667, 0.5456], ["Ga", 0.0, 0.5, 0.5026], ["Ga", 0.1667, 0.8333, 0.5026], ["Ga", 0.0, 0.0, 0.5026], ["Ga", 0.1667, 0.3333, 0.5026], ["Ga", 0.3333, 0.6667, 0.5026], ["Ga", 0.3333, 0.1667, 0.5026], ["Ga", 0.5, 0.5, 0.5026], ["Ga", 0.6667, 0.8333, 0.5026], ["Ga", 0.5, 0.0, 0.5026], ["Ga", 0.6667, 0.3333, 0.5026], ["Ga", 0.8333, 0.6667, 0.5026], ["Ga", 0.8333, 0.1667, 0.5026], ["N", 0.1667, 0.6667, 0.4885], ["N", 0.3333, 1.0, 0.4885], ["N", 0.1667, 0.1667, 0.4885], ["N", 0.3333, 0.5, 0.4885], ["N", 0.5, 0.8333, 0.4885], ["N", 0.5, 0.3333, 0.4885], ["N", 0.6667, 0.6667, 0.4885], ["N", 0.8333, 1.0, 0.4885], ["N", 0.6667, 0.1667, 0.4885], ["N", 0.8333, 0.5, 0.4885], ["N", 0.0, 0.8333, 0.4885], ["N", 1.0, 0.3333, 0.4885], ["Ga", 0.1667, 0.6667, 0.4455], ["Ga", 0.3333, 1.0, 0.4455], ["Ga", 0.1667, 0.1667, 0.4455], ["Ga", 0.3333, 0.5, 0.4455], ["Ga", 0.5, 0.8333, 0.4455], ["Ga", 0.5, 0.3333, 0.4455], ["Ga", 0.6667, 0.6667, 0.4455], ["Ga", 0.8333, 1.0, 0.4455], ["Ga", 0.6667, 0.1667, 0.4455], ["Ga", 0.8333, 0.5, 0.4455], ["Ga", 0.0, 0.8333, 0.4455], ["Ga", 1.0, 0.3333, 0.4455], ["N", 0.0, 0.5, 0.4314], ["N", 0.1667, 0.8333, 0.4314], ["N", 0.0, 0.0, 0.4314], ["N", 0.1667, 0.3333, 0.4314], ["N", 0.3333, 0.6667, 0.4314], ["N", 0.3333, 0.1667, 0.4314], ["N", 0.5, 0.5, 0.4314], ["N", 0.6667, 0.8333, 0.4314], ["N", 0.5, 0.0, 0.4314], ["N", 0.6667, 0.3333, 0.4314], ["N", 0.8333, 0.6667, 0.4314], ["N", 0.8333, 0.1667, 0.4314], ["Ga", 0.0, 0.5, 0.3884], ["Ga", 0.1667, 0.8333, 0.3884], ["Ga", 0.0, 0.0, 0.3884], ["Ga", 0.1667, 0.3333, 0.3884], ["Ga", 0.3333, 0.6667, 0.3884], ["Ga", 0.3333, 0.1667, 0.3884], ["Ga", 0.5, 0.5, 0.3884], ["Ga", 0.6667, 0.8333, 0.3884], ["Ga", 0.5, 0.0, 0.3884], ["Ga", 0.6667, 0.3333, 0.3884], ["Ga", 0.8333, 0.6667, 0.3884], ["Ga", 0.8333, 0.1667, 0.3884], ["N", 0.1667, 0.6667, 0.3743], ["N", 0.3333, 1.0, 0.3743], ["N", 0.1667, 0.1667, 0.3743], ["N", 0.3333, 0.5, 0.3743], ["N", 0.5, 0.8333, 0.3743], ["N", 0.5, 0.3333, 0.3743], ["N", 0.6667, 0.6667, 0.3743], ["N", 0.8333, 1.0, 0.3743], ["N", 0.6667, 0.1667, 0.3743], ["N", 0.8333, 0.5, 0.3743], ["N", 0.0, 0.8333, 0.3743], ["N", 1.0, 0.3333, 0.3743], ["H", 0.3333, 1.0, 0.3519], ["H", 0.1667, 0.1667, 0.3519], ["H", 0.3333, 0.5, 0.3519], ["H", 0.5, 0.8333, 0.3519], ["H", 0.6667, 0.6667, 0.3519], ["H", 0.6667, 0.1667, 0.3519], ["H", 0.8333, 0.5, 0.3519], ["H", 0.0, 0.8333, 0.3519], ["H", 1.0, 0.3333, 0.3519], ["Ga", 0.0012, 0.4966, 0.0007], ["Ga", 0.1734, 0.8317, 0.0004], ["Ga", 0.0047, 0.0097, 0.0004], ["Ga", 0.1688, 0.338, 0.003], ["Ga", 0.3376, 0.6663, 0.0009], ["Ga", 0.3344, 0.1688, 0.9994], ["Ga", 0.4979, 0.5036, 0.9992], ["Ga", 0.6744, 0.8323, 0.999], ["Ga", 0.5245, 0.0096, 0.999], ["Ga", 0.6678, 0.3555, 0.9984], ["Ga", 0.8449, 0.6769, 0.9986], ["Ga", 0.8156, 0.155, 0.9999], ["N", 0.1692, 0.6647, 0.0153], ["N", 0.3451, 0.0029, 0.0106], ["N", 0.1721, 0.1704, 0.0154], ["N", 0.3345, 0.5031, 0.0162], ["N", 0.5063, 0.8345, 0.0131], ["N", 0.4955, 0.3356, 0.0138], ["N", 0.6725, 0.6662, 0.0133], ["N", 0.8349, 0.0011, 0.0146], ["N", 0.6689, 0.1869, 0.0147], ["N", 0.8416, 0.5098, 0.0135], ["N", 0.0099, 0.8434, 0.0135], ["N", 0.9916, 0.324, 0.0131], ["Ga", 0.1671, 0.6661, 0.0574], ["Ga", 0.3355, 0.0009, 0.056], ["Ga", 0.1676, 0.1667, 0.0576], ["Ga", 0.3342, 0.5007, 0.058], ["Ga", 0.5008, 0.8332, 0.0566], ["Ga", 0.4995, 0.3336, 0.0567], ["Ga", 0.6675, 0.6665, 0.0564], ["Ga", 0.8337, 0.0001, 0.0572], ["Ga", 0.6671, 0.1701, 0.0571], ["Ga", 0.8342, 0.5012, 0.0566], ["Ga", 0.001, 0.8345, 0.0567], ["Ga", 0.9982, 0.3317, 0.0568], ["N", 0.0, 0.5, 0.0712], ["N", 0.1667, 0.8333, 0.0712], ["N", 0.0, 0.0, 0.0712], ["N", 0.1667, 0.3333, 0.0712], ["N", 0.3333, 0.6667, 0.0712], ["N", 0.3333, 0.1667, 0.0712], ["N", 0.5, 0.5, 0.0712], ["N", 0.6667, 0.8333, 0.0712], ["N", 0.5, 0.0, 0.0712], ["N", 0.6667, 0.3333, 0.0712], ["N", 0.8333, 0.6667, 0.0712], ["N", 0.8333, 0.1667, 0.0712], ["Ga", 0.0, 0.5, 0.1142], ["Ga", 0.1667, 0.8333, 0.1142], ["Ga", 0.0, 0.0, 0.1142], ["Ga", 0.1667, 0.3333, 0.1142], ["Ga", 0.3333, 0.6667, 0.1142], ["Ga", 0.3333, 0.1667, 0.1142], ["Ga", 0.5, 0.5, 0.1142], ["Ga", 0.6667, 0.8333, 0.1142], ["Ga", 0.5, 0.0, 0.1142], ["Ga", 0.6667, 0.3333, 0.1142], ["Ga", 0.8333, 0.6667, 0.1142], ["Ga", 0.8333, 0.1667, 0.1142], ["N", 0.1667, 0.6667, 0.1282], ["N", 0.3333, 1.0, 0.1282], ["N", 0.1667, 0.1667, 0.1282], ["N", 0.3333, 0.5, 0.1282], ["N", 0.5, 0.8333, 0.1282], ["N", 0.5, 0.3333, 0.1282], ["N", 0.6667, 0.6667, 0.1282], ["N", 0.8333, 1.0, 0.1282], ["N", 0.6667, 0.1667, 0.1282], ["N", 0.8333, 0.5, 0.1282], ["N", 0.0, 0.8333, 0.1282], ["N", 1.0, 0.3333, 0.1282], ["Ga", 0.1667, 0.6667, 0.1713], ["Ga", 0.3333, 1.0, 0.1713], ["Ga", 0.1667, 0.1667, 0.1713], ["Ga", 0.3333, 0.5, 0.1713], ["Ga", 0.5, 0.8333, 0.1713], ["Ga", 0.5, 0.3333, 0.1713], ["Ga", 0.6667, 0.6667, 0.1713], ["Ga", 0.8333, 1.0, 0.1713], ["Ga", 0.6667, 0.1667, 0.1713], ["Ga", 0.8333, 0.5, 0.1713], ["Ga", 0.0, 0.8333, 0.1713], ["Ga", 1.0, 0.3333, 0.1713], ["N", 0.0, 0.5, 0.1853], ["N", 0.1667, 0.8333, 0.1853], ["N", 0.0, 0.0, 0.1853], ["N", 0.1667, 0.3333, 0.1853], ["N", 0.3333, 0.6667, 0.1853], ["N", 0.3333, 0.1667, 0.1853], ["N", 0.5, 0.5, 0.1853], ["N", 0.6667, 0.8333, 0.1853], ["N", 0.5, 0.0, 0.1853], ["N", 0.6667, 0.3333, 0.1853], ["N", 0.8333, 0.6667, 0.1853], ["N", 0.8333, 0.1667, 0.1853], ["Ga", 0.0, 0.5, 0.2284], ["Ga", 0.1667, 0.8333, 0.2284], ["Ga", 0.0, 0.0, 0.2284], ["Ga", 0.1667, 0.3333, 0.2284], ["Ga", 0.3333, 0.6667, 0.2284], ["Ga", 0.3333, 0.1667, 0.2284], ["Ga", 0.5, 0.5, 0.2284], ["Ga", 0.6667, 0.8333, 0.2284], ["Ga", 0.5, 0.0, 0.2284], ["Ga", 0.6667, 0.3333, 0.2284], ["Ga", 0.8333, 0.6667, 0.2284], ["Ga", 0.8333, 0.1667, 0.2284], ["N", 0.1667, 0.6667, 0.2424], ["N", 0.3333, 1.0, 0.2424], ["N", 0.1667, 0.1667, 0.2424], ["N", 0.3333, 0.5, 0.2424], ["N", 0.5, 0.8333, 0.2424], ["N", 0.5, 0.3333, 0.2424], ["N", 0.6667, 0.6667, 0.2424], ["N", 0.8333, 1.0, 0.2424], ["N", 0.6667, 0.1667, 0.2424], ["N", 0.8333, 0.5, 0.2424], ["N", 0.0, 0.8333, 0.2424], ["N", 1.0, 0.3333, 0.2424], ["H", 0.3333, 1.0, 0.2648], ["H", 0.1667, 0.1667, 0.2648], ["H", 0.3333, 0.5, 0.2648], ["H", 0.5, 0.8333, 0.2648], ["H", 0.6667, 0.6667, 0.2648], ["H", 0.6667, 0.1667, 0.2648], ["H", 0.8333, 0.5, 0.2648], ["H", 0.0, 0.8333, 0.2648], ["H", 1.0, 0.3333, 0.2648], ["O", 0.8842, 0.4878, 0.7819], ["Be", 0.8464, 0.235, 0.8148], ["O", 0.3253, 0.7881, 0.6744], ["Si", 0.9232, 0.1423, 0.7204], ["Be", 0.3137, 0.9924, 0.8405], ["Be", 0.7582, 0.1324, 0.864], ["O", 0.0273, 0.0617, 0.9611], ["O", 0.0903, 0.7211, 0.7357], ["Be", 0.2502, 0.5978, 0.8234], ["Be", 0.4859, 0.865, 0.675], ["O", 0.8911, 0.7975, 0.6938], ["O", 0.7829, 0.9994, 0.8613], ["O", 0.1019, 0.8926, 0.9168], ["O", 0.6609, 0.4399, 0.9632], ["Be", 0.0489, 0.8003, 0.944], ["O", 0.3633, 0.3733, 0.6866], ["O", 0.6989, 0.222, 0.8041], ["Be", 0.9685, 0.4172, 0.7691], ["O", 0.1871, 0.9944, 0.8184], ["Si", 0.2553, 0.8318, 0.7396], ["O", 0.8899, 0.7217, 0.9572], ["O", 0.1313, 0.8546, 0.6632], ["Be", 0.2547, 0.8722, 0.6828], ["Be", 0.6291, 0.7119, 0.8416], ["Be", 0.8568, 0.4926, 0.6664], ["O", 0.6689, 0.0478, 0.9691], ["Be", 0.9627, 0.7228, 0.6765], ["O", 0.6927, 0.3641, 0.6587], ["Be", 0.1153, 0.3077, 0.8015], ["O", 0.9688, 0.2988, 0.7894], ["O", 0.5685, 0.1655, 0.7514], ["Be", 0.1198, 0.3413, 0.9054], ["Be", 0.5499, 0.4737, 0.941], ["Be", 0.1388, 0.012, 0.6686], ["Be", 0.3704, 0.8576, 0.7938], ["O", 0.4628, 0.5187, 0.9607], ["Be", 0.7939, 0.9516, 0.8251], ["O", 0.711, 0.8172, 0.6579], ["Si", 0.858, 0.9056, 0.6766], ["O", 0.6476, 0.7309, 0.8753], ["O", 0.2632, 0.8958, 0.8708], ["O", 0.3506, 0.76, 0.733], ["O", 0.1018, 0.9482, 0.7525], ["Be", 0.7314, 0.3793, 0.8013], ["O", 0.7148, 0.8399, 0.9594], ["Be", 0.3273, 0.5145, 0.947], ["O", 0.6507, 0.4444, 0.78], ["O", 0.2872, 0.1332, 0.6554], ["O", 0.3308, 0.3354, 0.8652], ["O", 0.6259, 0.1434, 0.8682], ["O", 0.6558, 0.602, 0.8264], ["Be", 0.6799, 0.9482, 0.9456], ["O", 0.2413, 0.5273, 0.6988], ["Be", 0.9915, 0.7846, 0.752], ["O", 0.8585, 0.4963, 0.9229], ["O", 0.1016, 0.1882, 0.8277], ["Be", 0.2034, 0.3361, 0.8481], ["O", 0.8014, 0.1427, 0.7424], ["O", 0.305, 0.6597, 0.8589], ["Be", 0.5089, 0.7895, 0.7314], ["Be", 0.6325, 0.2899, 0.6886], ["O", 0.2144, 0.315, 0.7761], ["Be", 0.9036, 0.1474, 0.7715], ["O", 0.4232, 0.3487, 0.8134], ["O", 0.9182, 0.9061, 0.824], ["O", 0.5424, 0.9633, 0.789], ["O", 0.4749, 0.5467, 0.7834], ["Be", 0.6912, 0.6305, 0.893], ["Be", 0.8603, 0.5205, 0.8903], ["O", 0.8484, 0.178, 0.6544], ["O", 0.7621, 0.5666, 0.8771], ["Be", 0.5024, 0.854, 0.8189], ["O", 0.0309, 0.5019, 0.9605], ["O", 0.8391, 0.0049, 0.7], ["O", 0.4578, 0.3566, 0.9175], ["O", 0.3048, 0.6385, 0.9605], ["Be", 0.9984, 0.6273, 0.8007], ["Be", 0.4722, 0.2249, 0.7376], ["O", 0.2881, 0.9474, 0.7137], ["O", 0.8864, 0.6363, 0.6495], ["O", 0.6834, 0.6144, 0.9262], ["Be", 0.169, 0.644, 0.9573], ["O", 0.2365, 0.4446, 0.8196], ["Be", 0.7554, 0.5455, 0.844], ["Be", 0.3985, 0.206, 0.9273], ["Be", 0.7822, 0.7696, 0.94], ["Be", 0.1038, 0.4307, 0.7144], ["Be", 0.4814, 0.1165, 0.8796], ["O", 0.1525, 0.3555, 0.6538], ["O", 0.8563, 0.8748, 0.9079], ["Be", 0.6605, 0.9281, 0.7812], ["O", 0.2811, 0.8902, 0.7731], ["O", 0.6772, 0.1824, 0.6978], ["O", 0.1345, 0.3894, 0.871], ["Be", 0.2791, 0.2152, 0.683], ["O", 0.0819, 0.0112, 0.8699], ["O", 0.3177, 0.1829, 0.7442], ["O", 0.157, 0.0858, 0.6989], ["Be", 0.949, 0.4313, 0.9314], ["Be", 0.2866, 0.4507, 0.6743], ["Be", 0.0137, 0.593, 0.8446], ["O", 0.4354, 0.1591, 0.8483], ["O", 0.0061, 0.2824, 0.7007], ["Be", 0.2453, 0.9566, 0.8999], ["Be", 0.3098, 0.8005, 0.8567], ["O", 0.8069, 0.0382, 0.7955], ["Si", 0.1668, 0.1953, 0.9485], ["O", 0.9706, 0.5098, 0.8718], ["Be", 0.33, 0.414, 0.7966], ["O", 0.3826, 0.8962, 0.8287], ["O", 0.6266, 0.5923, 0.6966], ["Be", 0.9906, 0.575, 0.7233], ["O", 0.3901, 0.0897, 0.9077], ["Be", 0.193, 0.2036, 0.7548], ["Si", 0.5608, 0.4858, 0.8015], ["Be", 0.7907, 0.5427, 0.7647], ["Be", 0.3992, 0.2801, 0.8445], ["Be", 0.5755, 0.6814, 0.6775], ["Be", 0.4829, 0.6883, 0.7812], ["O", 0.5176, 0.7714, 0.6972], ["O", 0.8966, 0.5734, 0.6981], ["O", 0.1695, 0.2254, 0.9137], ["O", 0.3025, 0.171, 0.9573], ["Be", 0.7828, 0.6496, 0.7105], ["O", 0.4455, 0.5954, 0.6514], ["Be", 0.3312, 0.6861, 0.6997], ["Be", 0.2624, 0.5375, 0.8807], ["O", 0.9786, 0.3393, 0.911], ["Be", 0.9383, 0.779, 0.8156], ["O", 0.6869, 0.3914, 0.8334], ["O", 0.0163, 0.1407, 0.7477], ["O", 0.1103, 0.6091, 0.8185], ["Be", 0.9938, 0.3179, 0.6654], ["O", 0.9902, 0.9894, 0.6541], ["Si", 0.7359, 0.8931, 0.8897], ["O", 0.1598, 0.781, 0.9608], ["Be", 0.5944, 0.1179, 0.7816], ["O", 0.9715, 0.4503, 0.6571], ["O", 0.6274, 0.825, 0.8222], ["O", 0.8318, 0.6629, 0.7443], ["O", 0.0125, 0.768, 0.7876], ["O", 0.5482, 0.3232, 0.7105], ["Be", 0.9799, 0.3705, 0.8737], ["O", 0.378, 0.7138, 0.7996], ["O", 0.5901, 0.8005, 0.759], ["O", 0.2966, 0.4882, 0.9111], ["Be", 0.3346, 0.3567, 0.8997], ["Be", 0.5129, 0.4351, 0.6988], ["O", 0.0202, 0.4631, 0.7376], ["O", 0.5702, 0.9953, 0.6562], ["Be", 0.7071, 0.1221, 0.67], ["Be", 0.1556, 0.9228, 0.7835], ["O", 0.9131, 0.6439, 0.8311], ["Be", 0.6144, 0.2322, 0.8414], ["Be", 0.7799, 0.5512, 0.9417], ["Si", 0.0765, 0.0336, 0.8357], ["O", 0.1924, 0.3434, 0.9626], ["Be", 0.013, 0.9348, 0.8981], ["Be", 0.2068, 0.041, 0.727], ["O", 0.6597, 0.9419, 0.9124], ["Be", 0.6798, 0.1657, 0.7307], ["O", 0.8774, 0.257, 0.8479]]}, "structure_after_r2scan": {"lattice_angstrom": [[9.567, 5.524, 0.0], [-9.567, 5.524, 0.0], [0.0, 0.0, 45.494]], "sites_fractional": [["Ga", 0.9979, 0.4925, 0.6179], ["Ga", 0.1613, 0.8296, 0.6205], ["Ga", 0.9984, 0.9986, 0.6134], ["Ga", 0.163, 0.33, 0.615], ["Ga", 0.3416, 0.6571, 0.6184], ["Ga", 0.3307, 0.1642, 0.6172], ["Ga", 0.4927, 0.5076, 0.6182], ["Ga", 0.6735, 0.8305, 0.6175], ["Ga", 0.507, 0.9969, 0.6177], ["Ga", 0.6688, 0.337, 0.6185], ["Ga", 0.8369, 0.6597, 0.6138], ["Ga", 0.8342, 0.1676, 0.6147], ["N", 0.1714, 0.6655, 0.6069], ["N", 0.3348, 0.994, 0.6053], ["N", 0.1657, 0.1644, 0.6016], ["N", 0.3281, 0.494, 0.6003], ["N", 0.5035, 0.8273, 0.6041], ["N", 0.4982, 0.3373, 0.6057], ["N", 0.6679, 0.6626, 0.6031], ["N", 0.8307, 0.9974, 0.6018], ["N", 0.664, 0.1673, 0.603], ["N", 0.8334, 0.4914, 0.6006], ["N", 0.0033, 0.833, 0.6018], ["N", 0.9989, 0.3308, 0.6006], ["Ga", 0.1672, 0.6665, 0.5615], ["Ga", 0.3332, 0.9984, 0.561], ["Ga", 0.167, 0.1673, 0.5592], ["Ga", 0.3327, 0.4994, 0.5587], ["Ga", 0.5001, 0.8322, 0.5603], ["Ga", 0.5004, 0.3348, 0.5611], ["Ga", 0.6663, 0.6657, 0.5599], ["Ga", 0.8325, 0.9997, 0.5592], ["Ga", 0.6662, 0.1676, 0.5601], ["Ga", 0.8333, 0.4976, 0.5591], ["Ga", 0.0013, 0.8332, 0.5593], ["Ga", 0.0001, 0.3337, 0.559], ["N", 0.0, 0.5, 0.5456], ["N", 0.1667, 0.8333, 0.5456], ["N", 0.0, 0.0, 0.5456], ["N", 0.1667, 0.3333, 0.5456], ["N", 0.3333, 0.6667, 0.5456], ["N", 0.3333, 0.1667, 0.5456], ["N", 0.5, 0.5, 0.5456], ["N", 0.6667, 0.8333, 0.5456], ["N", 0.5, 0.0, 0.5456], ["N", 0.6667, 0.3333, 0.5456], ["N", 0.8333, 0.6667, 0.5456], ["N", 0.8333, 0.1667, 0.5456], ["Ga", 0.0, 0.5, 0.5026], ["Ga", 0.1667, 0.8333, 0.5026], ["Ga", 0.0, 0.0, 0.5026], ["Ga", 0.1667, 0.3333, 0.5026], ["Ga", 0.3333, 0.6667, 0.5026], ["Ga", 0.3333, 0.1667, 0.5026], ["Ga", 0.5, 0.5, 0.5026], ["Ga", 0.6667, 0.8333, 0.5026], ["Ga", 0.5, 0.0, 0.5026], ["Ga", 0.6667, 0.3333, 0.5026], ["Ga", 0.8333, 0.6667, 0.5026], ["Ga", 0.8333, 0.1667, 0.5026], ["N", 0.1667, 0.6667, 0.4885], ["N", 0.3333, 1.0, 0.4885], ["N", 0.1667, 0.1667, 0.4885], ["N", 0.3333, 0.5, 0.4885], ["N", 0.5, 0.8333, 0.4885], ["N", 0.5, 0.3333, 0.4885], ["N", 0.6667, 0.6667, 0.4885], ["N", 0.8333, 1.0, 0.4885], ["N", 0.6667, 0.1667, 0.4885], ["N", 0.8333, 0.5, 0.4885], ["N", 0.0, 0.8333, 0.4885], ["N", 1.0, 0.3333, 0.4885], ["Ga", 0.1667, 0.6667, 0.4455], ["Ga", 0.3333, 1.0, 0.4455], ["Ga", 0.1667, 0.1667, 0.4455], ["Ga", 0.3333, 0.5, 0.4455], ["Ga", 0.5, 0.8333, 0.4455], ["Ga", 0.5, 0.3333, 0.4455], ["Ga", 0.6667, 0.6667, 0.4455], ["Ga", 0.8333, 1.0, 0.4455], ["Ga", 0.6667, 0.1667, 0.4455], ["Ga", 0.8333, 0.5, 0.4455], ["Ga", 0.0, 0.8333, 0.4455], ["Ga", 1.0, 0.3333, 0.4455], ["N", 0.0, 0.5, 0.4314], ["N", 0.1667, 0.8333, 0.4314], ["N", 0.0, 0.0, 0.4314], ["N", 0.1667, 0.3333, 0.4314], ["N", 0.3333, 0.6667, 0.4314], ["N", 0.3333, 0.1667, 0.4314], ["N", 0.5, 0.5, 0.4314], ["N", 0.6667, 0.8333, 0.4314], ["N", 0.5, 0.0, 0.4314], ["N", 0.6667, 0.3333, 0.4314], ["N", 0.8333, 0.6667, 0.4314], ["N", 0.8333, 0.1667, 0.4314], ["Ga", 0.0, 0.5, 0.3884], ["Ga", 0.1667, 0.8333, 0.3884], ["Ga", 0.0, 0.0, 0.3884], ["Ga", 0.1667, 0.3333, 0.3884], ["Ga", 0.3333, 0.6667, 0.3884], ["Ga", 0.3333, 0.1667, 0.3884], ["Ga", 0.5, 0.5, 0.3884], ["Ga", 0.6667, 0.8333, 0.3884], ["Ga", 0.5, 0.0, 0.3884], ["Ga", 0.6667, 0.3333, 0.3884], ["Ga", 0.8333, 0.6667, 0.3884], ["Ga", 0.8333, 0.1667, 0.3884], ["N", 0.1667, 0.6667, 0.3743], ["N", 0.3333, 1.0, 0.3743], ["N", 0.1667, 0.1667, 0.3743], ["N", 0.3333, 0.5, 0.3743], ["N", 0.5, 0.8333, 0.3743], ["N", 0.5, 0.3333, 0.3743], ["N", 0.6667, 0.6667, 0.3743], ["N", 0.8333, 1.0, 0.3743], ["N", 0.6667, 0.1667, 0.3743], ["N", 0.8333, 0.5, 0.3743], ["N", 0.0, 0.8333, 0.3743], ["N", 1.0, 0.3333, 0.3743], ["H", 0.3333, 1.0, 0.3519], ["H", 0.1667, 0.1667, 0.3519], ["H", 0.3333, 0.5, 0.3519], ["H", 0.5, 0.8333, 0.3519], ["H", 0.6667, 0.6667, 0.3519], ["H", 0.6667, 0.1667, 0.3519], ["H", 0.8333, 0.5, 0.3519], ["H", 0.0, 0.8333, 0.3519], ["H", 1.0, 0.3333, 0.3519], ["Ga", 0.9982, 0.4961, 0.0007], ["Ga", 0.1702, 0.8312, 0.0004], ["Ga", 0.0017, 0.0099, 0.0006], ["Ga", 0.1664, 0.3379, 0.003], ["Ga", 0.3349, 0.6667, 0.0009], ["Ga", 0.3315, 0.1685, 0.9995], ["Ga", 0.495, 0.5033, 0.9993], ["Ga", 0.6716, 0.8324, 0.9992], ["Ga", 0.5214, 0.0101, 0.9989], ["Ga", 0.6648, 0.3551, 0.9985], ["Ga", 0.8415, 0.6764, 0.9987], ["Ga", 0.8135, 0.1555, 0.9998], ["N", 0.1664, 0.6644, 0.0152], ["N", 0.3418, 0.0025, 0.0107], ["N", 0.1698, 0.1705, 0.0154], ["N", 0.3319, 0.5033, 0.0162], ["N", 0.5038, 0.8351, 0.0131], ["N", 0.4927, 0.3353, 0.0139], ["N", 0.6697, 0.666, 0.0134], ["N", 0.8323, 0.0014, 0.0147], ["N", 0.6668, 0.1868, 0.0147], ["N", 0.8389, 0.5095, 0.0136], ["N", 0.0071, 0.8432, 0.0134], ["N", 0.9898, 0.3242, 0.0132], ["Ga", 0.1669, 0.666, 0.0574], ["Ga", 0.3354, 0.0008, 0.0559], ["Ga", 0.1674, 0.1669, 0.0576], ["Ga", 0.334, 0.5008, 0.0579], ["Ga", 0.5007, 0.8332, 0.0566], ["Ga", 0.4992, 0.3336, 0.0566], ["Ga", 0.6673, 0.6664, 0.0564], ["Ga", 0.8334, 0.0002, 0.0572], ["Ga", 0.6669, 0.1701, 0.0571], ["Ga", 0.834, 0.5012, 0.0566], ["Ga", 0.0007, 0.8345, 0.0566], ["Ga", 0.998, 0.3316, 0.0567], ["N", 0.0, 0.5, 0.0712], ["N", 0.1667, 0.8333, 0.0712], ["N", 0.0, 0.0, 0.0712], ["N", 0.1667, 0.3333, 0.0712], ["N", 0.3333, 0.6667, 0.0712], ["N", 0.3333, 0.1667, 0.0712], ["N", 0.5, 0.5, 0.0712], ["N", 0.6667, 0.8333, 0.0712], ["N", 0.5, 0.0, 0.0712], ["N", 0.6667, 0.3333, 0.0712], ["N", 0.8333, 0.6667, 0.0712], ["N", 0.8333, 0.1667, 0.0712], ["Ga", 0.0, 0.5, 0.1142], ["Ga", 0.1667, 0.8333, 0.1142], ["Ga", 0.0, 0.0, 0.1142], ["Ga", 0.1667, 0.3333, 0.1142], ["Ga", 0.3333, 0.6667, 0.1142], ["Ga", 0.3333, 0.1667, 0.1142], ["Ga", 0.5, 0.5, 0.1142], ["Ga", 0.6667, 0.8333, 0.1142], ["Ga", 0.5, 0.0, 0.1142], ["Ga", 0.6667, 0.3333, 0.1142], ["Ga", 0.8333, 0.6667, 0.1142], ["Ga", 0.8333, 0.1667, 0.1142], ["N", 0.1667, 0.6667, 0.1282], ["N", 0.3333, 1.0, 0.1282], ["N", 0.1667, 0.1667, 0.1282], ["N", 0.3333, 0.5, 0.1282], ["N", 0.5, 0.8333, 0.1282], ["N", 0.5, 0.3333, 0.1282], ["N", 0.6667, 0.6667, 0.1282], ["N", 0.8333, 1.0, 0.1282], ["N", 0.6667, 0.1667, 0.1282], ["N", 0.8333, 0.5, 0.1282], ["N", 0.0, 0.8333, 0.1282], ["N", 1.0, 0.3333, 0.1282], ["Ga", 0.1667, 0.6667, 0.1713], ["Ga", 0.3333, 1.0, 0.1713], ["Ga", 0.1667, 0.1667, 0.1713], ["Ga", 0.3333, 0.5, 0.1713], ["Ga", 0.5, 0.8333, 0.1713], ["Ga", 0.5, 0.3333, 0.1713], ["Ga", 0.6667, 0.6667, 0.1713], ["Ga", 0.8333, 1.0, 0.1713], ["Ga", 0.6667, 0.1667, 0.1713], ["Ga", 0.8333, 0.5, 0.1713], ["Ga", 0.0, 0.8333, 0.1713], ["Ga", 1.0, 0.3333, 0.1713], ["N", 0.0, 0.5, 0.1853], ["N", 0.1667, 0.8333, 0.1853], ["N", 0.0, 0.0, 0.1853], ["N", 0.1667, 0.3333, 0.1853], ["N", 0.3333, 0.6667, 0.1853], ["N", 0.3333, 0.1667, 0.1853], ["N", 0.5, 0.5, 0.1853], ["N", 0.6667, 0.8333, 0.1853], ["N", 0.5, 0.0, 0.1853], ["N", 0.6667, 0.3333, 0.1853], ["N", 0.8333, 0.6667, 0.1853], ["N", 0.8333, 0.1667, 0.1853], ["Ga", 0.0, 0.5, 0.2284], ["Ga", 0.1667, 0.8333, 0.2284], ["Ga", 0.0, 0.0, 0.2284], ["Ga", 0.1667, 0.3333, 0.2284], ["Ga", 0.3333, 0.6667, 0.2284], ["Ga", 0.3333, 0.1667, 0.2284], ["Ga", 0.5, 0.5, 0.2284], ["Ga", 0.6667, 0.8333, 0.2284], ["Ga", 0.5, 0.0, 0.2284], ["Ga", 0.6667, 0.3333, 0.2284], ["Ga", 0.8333, 0.6667, 0.2284], ["Ga", 0.8333, 0.1667, 0.2284], ["N", 0.1667, 0.6667, 0.2424], ["N", 0.3333, 1.0, 0.2424], ["N", 0.1667, 0.1667, 0.2424], ["N", 0.3333, 0.5, 0.2424], ["N", 0.5, 0.8333, 0.2424], ["N", 0.5, 0.3333, 0.2424], ["N", 0.6667, 0.6667, 0.2424], ["N", 0.8333, 1.0, 0.2424], ["N", 0.6667, 0.1667, 0.2424], ["N", 0.8333, 0.5, 0.2424], ["N", 0.0, 0.8333, 0.2424], ["N", 1.0, 0.3333, 0.2424], ["H", 0.3333, 1.0, 0.2648], ["H", 0.1667, 0.1667, 0.2648], ["H", 0.3333, 0.5, 0.2648], ["H", 0.5, 0.8333, 0.2648], ["H", 0.6667, 0.6667, 0.2648], ["H", 0.6667, 0.1667, 0.2648], ["H", 0.8333, 0.5, 0.2648], ["H", 0.0, 0.8333, 0.2648], ["H", 1.0, 0.3333, 0.2648], ["O", 0.8805, 0.4868, 0.7824], ["Be", 0.8433, 0.2353, 0.8153], ["O", 0.3247, 0.7872, 0.6747], ["Si", 0.9226, 0.1418, 0.7209], ["Be", 0.3095, 0.992, 0.8409], ["Be", 0.7543, 0.1328, 0.8645], ["O", 0.0224, 0.0618, 0.9614], ["O", 0.0891, 0.7207, 0.736], ["Be", 0.2471, 0.598, 0.8237], ["Be", 0.4855, 0.864, 0.6753], ["O", 0.8911, 0.7966, 0.6943], ["O", 0.7779, 0.9991, 0.8617], ["O", 0.0965, 0.8915, 0.9169], ["O", 0.6561, 0.4392, 0.9634], ["Be", 0.043, 0.7983, 0.944], ["O", 0.3634, 0.3723, 0.6869], ["O", 0.695, 0.221, 0.8047], ["Be", 0.9656, 0.4167, 0.7696], ["O", 0.1827, 0.9937, 0.8187], ["Si", 0.2539, 0.8316, 0.74], ["O", 0.8843, 0.721, 0.9572], ["O", 0.1311, 0.8538, 0.6636], ["Be", 0.2548, 0.8719, 0.6831], ["Be", 0.6239, 0.7111, 0.8419], ["Be", 0.8575, 0.4927, 0.6666], ["O", 0.666, 0.0478, 0.9691], ["Be", 0.9624, 0.7221, 0.6768], ["O", 0.6936, 0.3643, 0.659], ["Be", 0.1126, 0.3078, 0.8018], ["O", 0.9658, 0.2984, 0.7898], ["O", 0.5671, 0.1649, 0.7516], ["Be", 0.1139, 0.3406, 0.9057], ["Be", 0.5445, 0.4727, 0.9411], ["Be", 0.1388, 0.011, 0.6691], ["Be", 0.3678, 0.8578, 0.7942], ["O", 0.4578, 0.5177, 0.9609], ["Be", 0.7904, 0.9519, 0.8255], ["O", 0.7118, 0.8169, 0.6584], ["Si", 0.8586, 0.9051, 0.677], ["O", 0.642, 0.7302, 0.8757], ["O", 0.2587, 0.8948, 0.8712], ["O", 0.3496, 0.76, 0.7334], ["O", 0.0987, 0.9479, 0.7528], ["Be", 0.7271, 0.3784, 0.8019], ["O", 0.7103, 0.8396, 0.9596], ["Be", 0.3232, 0.5149, 0.947], ["O", 0.6474, 0.4444, 0.7805], ["O", 0.2866, 0.1323, 0.6558], ["O", 0.3263, 0.3353, 0.8655], ["O", 0.6222, 0.1439, 0.869], ["O", 0.6514, 0.6017, 0.8269], ["Be", 0.6744, 0.9469, 0.9457], ["O", 0.2411, 0.5265, 0.6995], ["Be", 0.9895, 0.784, 0.7524], ["O", 0.8534, 0.4962, 0.9232], ["O", 0.0968, 0.1878, 0.828], ["Be", 0.1985, 0.3356, 0.8484], ["O", 0.7999, 0.142, 0.7427], ["O", 0.3026, 0.6602, 0.8593], ["Be", 0.5077, 0.7889, 0.7318], ["Be", 0.6335, 0.2899, 0.6889], ["O", 0.2122, 0.3151, 0.7764], ["Be", 0.9014, 0.147, 0.772], ["O", 0.4195, 0.3482, 0.8138], ["O", 0.9136, 0.9055, 0.8243], ["O", 0.5401, 0.9632, 0.7894], ["O", 0.4713, 0.5465, 0.7839], ["Be", 0.685, 0.6292, 0.8932], ["Be", 0.8562, 0.5213, 0.8906], ["O", 0.849, 0.1777, 0.6547], ["O", 0.7581, 0.5673, 0.8775], ["Be", 0.4992, 0.8543, 0.8193], ["O", 0.0265, 0.5015, 0.9605], ["O", 0.8394, 0.0044, 0.7004], ["O", 0.4524, 0.3557, 0.9177], ["O", 0.3006, 0.6386, 0.9607], ["Be", 0.9943, 0.6264, 0.8013], ["Be", 0.4706, 0.2236, 0.7377], ["O", 0.287, 0.9469, 0.714], ["O", 0.8867, 0.6363, 0.6498], ["O", 0.6775, 0.6136, 0.9264], ["Be", 0.1647, 0.6434, 0.9572], ["O", 0.2333, 0.4448, 0.82], ["Be", 0.7513, 0.5454, 0.8444], ["Be", 0.3936, 0.2053, 0.9275], ["Be", 0.7766, 0.7689, 0.9401], ["Be", 0.1039, 0.4297, 0.7153], ["Be", 0.4774, 0.1167, 0.8802], ["O", 0.1528, 0.3552, 0.6541], ["O", 0.851, 0.8749, 0.9081], ["Be", 0.6585, 0.9284, 0.7815], ["O", 0.2784, 0.8902, 0.7735], ["O", 0.6775, 0.1819, 0.6979], ["O", 0.1296, 0.3894, 0.8713], ["Be", 0.2791, 0.2141, 0.6835], ["O", 0.0764, 0.0104, 0.8702], ["O", 0.3164, 0.1827, 0.7444], ["O", 0.1562, 0.0852, 0.6993], ["Be", 0.9431, 0.4302, 0.9316], ["Be", 0.2861, 0.4497, 0.6749], ["Be", 0.0102, 0.5934, 0.8449], ["O", 0.4309, 0.1587, 0.8488], ["O", 0.0062, 0.282, 0.7013], ["Be", 0.2402, 0.955, 0.9002], ["Be", 0.3062, 0.8004, 0.8571], ["O", 0.8042, 0.0384, 0.7959], ["Si", 0.1617, 0.1946, 0.9486], ["O", 0.9674, 0.5111, 0.8723], ["Be", 0.3266, 0.4141, 0.7971], ["O", 0.3798, 0.8967, 0.8292], ["O", 0.6263, 0.5914, 0.6969], ["Be", 0.9902, 0.5745, 0.7236], ["O", 0.3852, 0.0885, 0.9082], ["Be", 0.1918, 0.2037, 0.7553], ["Si", 0.5571, 0.4855, 0.802], ["Be", 0.7876, 0.5424, 0.7653], ["Be", 0.3946, 0.2794, 0.8449], ["Be", 0.5752, 0.6809, 0.678], ["Be", 0.4792, 0.6879, 0.7815], ["O", 0.5171, 0.7708, 0.6977], ["O", 0.8959, 0.5721, 0.6984], ["O", 0.1638, 0.2247, 0.9138], ["O", 0.2975, 0.1707, 0.9575], ["Be", 0.7819, 0.6486, 0.7109], ["O", 0.4459, 0.5945, 0.6518], ["Be", 0.3305, 0.6855, 0.7002], ["Be", 0.2584, 0.5373, 0.881], ["O", 0.9717, 0.3366, 0.9114], ["Be", 0.9332, 0.7784, 0.8158], ["O", 0.683, 0.3911, 0.834], ["O", 0.0148, 0.14, 0.7483], ["O", 0.1068, 0.6089, 0.8189], ["Be", 0.9943, 0.3174, 0.6658], ["O", 0.9905, 0.9886, 0.6545], ["Si", 0.73, 0.8924, 0.89], ["O", 0.1539, 0.7792, 0.9608], ["Be", 0.5912, 0.1174, 0.782], ["O", 0.9717, 0.4495, 0.6573], ["O", 0.6236, 0.825, 0.8227], ["O", 0.8298, 0.662, 0.7447], ["O", 0.0089, 0.7671, 0.7881], ["O", 0.5488, 0.3227, 0.7108], ["Be", 0.975, 0.3707, 0.8741], ["O", 0.3751, 0.7139, 0.7999], ["O", 0.5886, 0.8003, 0.7595], ["O", 0.2912, 0.4873, 0.9114], ["Be", 0.3296, 0.3562, 0.8999], ["Be", 0.5127, 0.4343, 0.6993], ["O", 0.0202, 0.4634, 0.7382], ["O", 0.5705, 0.9942, 0.6565], ["Be", 0.7076, 0.1213, 0.6702], ["Be", 0.152, 0.9221, 0.7838], ["O", 0.9092, 0.6442, 0.8316], ["Be", 0.6103, 0.2321, 0.842], ["Be", 0.7741, 0.5504, 0.9418], ["Si", 0.0717, 0.0331, 0.8359], ["O", 0.1884, 0.3431, 0.9627], ["Be", 0.0075, 0.9337, 0.8982], ["Be", 0.2052, 0.0402, 0.7275], ["O", 0.6527, 0.9399, 0.9127], ["Be", 0.6777, 0.1637, 0.7309], ["O", 0.8736, 0.2569, 0.8484]]}, "definitions": "The barrier for holes is the channel's valence edge less the insulator's, and that for electrons is the insulator's conduction edge less the channel's. By our own rule, the glass's valence edge passes over one filled level for every 20 anions, which in oxides usually puts it 0.2 to 0.7 eV under the highest, and with nitrogen can put it further. Its conduction edge passes over up to as many empty levels that are spread over fewer than ten atoms.", "run_times": ["r²SCAN and HSE06 on the channel's crystal (4 atoms): 11 s on 16 vCPUs (Intel Xeon).", "melt, quench and vibrations of the glass with PET-MAD, 6 runs (145 atoms): 2,583 to 5,007 s each on 4 vCPUs (AMD EPYC).", "r²SCAN relaxation of the glass in the DFT code, 6 runs (145 atoms): 66 to 202 s each on 16 vCPUs (AMD EPYC).", "levels of the glass in the DFT code, once with HSE06 and twice with dielectric-dependent PBE0, 6 runs (145 atoms): 202 to 421 s each on 16 vCPUs (AMD EPYC, Intel Xeon).", "melt and quench of the insulator on the channel with PET-MAD, 10 runs (330 atoms): 1,390 to 1,966 s each on 16 vCPUs (AMD EPYC).", "r²SCAN relaxation of the stack in the DFT code, 10 runs (420 atoms): 330 to 718 s each on 16 vCPUs (AMD EPYC, Intel Xeon)."]}